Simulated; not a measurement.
{"formula": "InSiTe", "space_group": "R-3m", "property": "point defect", "of": {"defect": "Br on Te's site"}, "method": {"name": "HSE06 supercell at one k-point, with the atoms held where r²SCAN+rVV10 left them after a search in PBEsol, and corrected for its size", "program": "VASP 6.6.1, with our DFT code for the band gap and the permittivities, and pydefect 0.10.1 for the correction"}, "notes": ["Charges from +1 to −1 were calculated, in a supercell of 48 atoms whose images lie 10.9 Å apart. There, at one mean-value k-point, away from Γ, VASP relaxed eleven defect structures with PBEsol, and then, with r²SCAN+rVV10, the best at each charge that the defect held. A relaxation stops, often at its first step in the second functional, once it is predicted to gain under 4 meV more in the first or 8 meV in the second, and that gain is counted. One that runs out of steps may have up to 50 meV left. The size correction (after Kumagai and Oba) uses a static permittivity of 9.0 to 12.2 by axis.", "Only the nearest neighbours are listed, so longer bonds may be left out.", "A shallow level's depth isn't the hybrid's own, since the model takes its mass and permittivity from the study in r²SCAN.", "The remaining notes are on the crystal's structure and ground state.", "Without spin–orbit coupling, a narrow gap in r²SCAN+rVV10 of a compound of Sb, Te, Hg or Tl can be too wide as well as too narrow.", "With spin–orbit coupling a gap in r²SCAN+rVV10 is usually too narrow, so it needn't be nearer the real one than the gap without."], "caution": "The crystal's structure or ground state is in some doubt; see the notes after the results.", "values": {"host_band_gap_eV": 0.9, "stable_charges": [1, 0], "transition_levels": [{"charges": "+1/0", "above_valence_band_eV": 0.88, "below_conduction_band_eV": 0.02, "kind": "shallow donor"}]}, "structure": {"cell": {"a": 4.104, "c": 36.788}, "sites": [["In", "6c", 0, 0, 0.2463], ["Si", "6c", 0, 0, 0.1761], ["Te", "6c", 0, 0, 0.3799]], "relaxed_in": "r²SCAN+rVV10", "starting_structure": "a guess, made by putting other elements into a structure that a learned potential had relaxed, and scaling its cell"}, "ground_state": {"method": "r²SCAN+rVV10", "program": "our DFT code", "energy_above_hull_meV_per_atom": 100, "magnetic_order": "none"}, "notes_on_the_results": {"notes": ["VASP then ran HSE06 on two of the defect's structures and on the perfect cell, with the atoms held. Those are the states that were stable in r²SCAN or might become so, and the hybrid hasn't tested any other charge. The valence-band top is the perfect cell's highest level, moved by r²SCAN's step from its k-point to the true top, and the gap of 0.9 eV is HSE06's by our DFT code. These values leave out spin–orbit coupling, which narrows the ground state's gap by 0.11 eV.", "As the Fermi level rises through the gap, the defect's charge goes from +1 to 0. (+1/0) is shallow: no deeper state of its electron was found, and a hydrogen-like model with a calculated band mass of 0.16 free-electron masses binds it by roughly 0.018 eV. No negative state was found to be stable in the gap (though −1 misses by only 0.02 eV).", "Counting from the valence-band top, the study from r²SCAN+rVV10's energies, in the same gap, has (+1/−1) at 0.79 eV.", "At a charge of +1, it has 3 In at 2.80 Å, where Te had 3 In at 2.80 Å, and lies 0.4 Å off the site.", "The remaining notes are on the crystal's structure and ground state.", "The crystal's relaxation moved far from the starting structure."], "on_the_method": {"known_error": "Twenty donors' levels were 0.13 eV from measured ones on average, but the eight deeper than 0.1 eV were 0.3 off and the worst 1.2."}}, "run_times": {"this_property": ["Our DFT code, r²SCAN single point, 2 runs (6 atoms): 5 s (256 k-points) and 7 s (64 k-points) on 4 vCPUs (AMD EPYC).", "Our DFT code, r²SCAN single point with band energies, 2 runs (6 atoms, 128 k-points): 5 s (bands at 3 k-points) and 8 s (bands at 89 k-points) on 4 vCPUs (AMD EPYC).", "Our DFT code, HSE06 single point with band energies (6 atoms, 100 k-points, bands at 1 k-point): 41 s on 16 vCPUs (AMD EPYC).", "Our DFT code, r²SCAN single point with band energies (6 atoms, 98 k-points, bands at 4 k-points): 6 s on 4 vCPUs (AMD EPYC).", "Our DFT code, r²SCAN DFPT Γ-point phonons, permittivity and Born charges with their ground state (6 atoms, 256 k-points, further k-points of its own for the field's response): 70 s on 16 vCPUs (AMD EPYC).", "pydefect, finite-size charge corrections, 13 runs: 2 to 4 s each on 4 vCPUs, summing to 35 s.", "Its runs, timed or not, include those on the perfect crystal, and the semilocal search for the defect's structures."]}}